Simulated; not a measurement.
{"formula": "Na4BeH6", "space_group": "Cc", "property": "electric field gradients and quadrupole couplings", "method": {"name": "r²SCAN", "program": "dft", "known_error": "In our tests on 74 crystals, 83 quadrupole couplings of various elements lay typically 10% from the measured ones, and within 25% four times in five, though small ones can be far off."}, "notes": ["The gradients are for atoms at rest. Vzz is the tensor's principal value of largest size. A coupling is the size of eQVzz/h, for the isotope's tabulated quadrupole moment Q (Stone, IAEA, INDC(NDS)-0833, 2021). A site's number counts its element's sites in the structure's order.", "Our tests had no ²H.", "The remaining notes are on the crystal's structure and ground state.", "The gap in r²SCAN is typically 20 to 30% too narrow, by our tests."], "caution": "Some of these results are doubtful; see the notes after them.", "structure": {"cell": {"a": 10.79, "b": 5.82, "c": 10.843, "beta": 114.42}, "sites": [["Na", "4a", 0, 0.1137, 0], ["Na", "4a", 0.1173, 0.3081, 0.3483], ["Na", "4a", 0.2916, 0.3554, 0.6938], ["Na", "4a", 0.3486, 0.1248, 0.0101], ["Be", "4a", 0.0642, 0.2214, 0.7579], ["H", "4a", 0.0864, 0.4263, 0.6905], ["H", "4a", 0.1269, 0.0251, 0.7223], ["H", "4a", 0.1298, 0.2639, 0.9038], ["H", "4a", 0.3168, 0.2446, 0.5144], ["H", "4a", 0.419, 0.307, 0.2139], ["H", "4a", 0.4462, 0.2816, 0.8942]], "relaxed_in": "r²SCAN", "starting_structure": "a calculated one from the Alexandria database"}, "values": {"sites": {"Na1": {"Vzz_1e21_V_per_m2": -0.78, "asymmetry": 0.7, "Vzz_axis": "at 61° to the line to its nearest atom, an H", "isotope": "23Na", "quadrupole_coupling_size_MHz": 1.96, "highest_NQR_line_MHz": 1.06}, "Na2": {"Vzz_1e21_V_per_m2": 0.9, "asymmetry": 0.28, "Vzz_axis": "at 77° to the line to its nearest atom, an H", "isotope": "23Na", "quadrupole_coupling_size_MHz": 2.25, "highest_NQR_line_MHz": 1.14}, "Na3": {"Vzz_1e21_V_per_m2": 1.25, "asymmetry": 0.54, "Vzz_axis": "at 74° to the line to its nearest atom, an H", "isotope": "23Na", "quadrupole_coupling_size_MHz": 3.14, "highest_NQR_line_MHz": 1.64}, "Na4": {"Vzz_1e21_V_per_m2": -0.83, "asymmetry": 0.74, "Vzz_axis": "at 29° to the line to its nearest atom, an H", "isotope": "23Na", "quadrupole_coupling_size_MHz": 2.08, "highest_NQR_line_MHz": 1.13}, "Be": {"Vzz_1e21_V_per_m2": -0.099, "asymmetry": 0.81, "isotope": "9Be", "quadrupole_coupling_size_MHz": 0.127, "highest_NQR_line_MHz": 0.07}, "H1": {"Vzz_1e21_V_per_m2": 0.67, "asymmetry": 0.08, "isotope": "2H", "quadrupole_coupling_size_MHz": 0.046, "highest_NQR_line_MHz": 0.036}, "H2": {"Vzz_1e21_V_per_m2": 0.77, "asymmetry": 0.07, "isotope": "2H", "quadrupole_coupling_size_MHz": 0.053, "highest_NQR_line_MHz": 0.041}, "H3": {"Vzz_1e21_V_per_m2": 0.74, "asymmetry": 0.13, "isotope": "2H", "quadrupole_coupling_size_MHz": 0.051, "highest_NQR_line_MHz": 0.04}, "H4": {"Vzz_1e21_V_per_m2": 0.049, "asymmetry": 1.0, "isotope": "2H", "quadrupole_coupling_size_MHz": 0.0034, "highest_NQR_line_MHz": 0.0034}, "H5": {"Vzz_1e21_V_per_m2": 0.83, "asymmetry": 0.2, "isotope": "2H", "quadrupole_coupling_size_MHz": 0.057, "highest_NQR_line_MHz": 0.046}, "H6": {"Vzz_1e21_V_per_m2": 0.103, "asymmetry": 0.59, "isotope": "2H", "quadrupole_coupling_size_MHz": 0.0071, "highest_NQR_line_MHz": 0.0064}}}, "ground_state": {"method": "r²SCAN", "program": "dft", "energy_above_hull_meV_per_atom": 43, "magnetic_order": "none"}, "notes_on_the_results": {"notes": ["Where the asymmetry is near 1, Vzz's sign and axis say little."]}, "run_times": {"this_property": ["r²SCAN single point with electric field gradients (22 atoms, 128 k-points): 13 s on 16 vCPUs (Intel Xeon)."]}}